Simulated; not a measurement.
{"material": "amorphous BeGeO₃ on GaN", "family": "amorphous insulators on GaN and silicon carbide", "design": {"channel": "GaN", "host": "Be", "guest": "Ge", "share": 0.5, "nitrogen": 0}, "what": "one periodic stack of amorphous BeGeO₃ and GaN(0001), with two interfaces", "formula": "Be27Ga120Ge27H18N120O90", "method": "Quenched from the melt with the learned potential PET-MAD, and partly relaxed in r²SCAN with the channel's inner planes held. The barriers use this stack's line-up, HSE06 edges for the channel, and dielectric-dependent PBE0 edges for the vibrating glass. The channel is two mirrored halves, whose backs are capped with hydrogen and face each other across a gap.", "check_against_measurements": {"summary": "Barriers for holes were compared with 18 photoemission values from three groups, mostly of simple oxides on GaN. A change of insulator within one group's values was 0.63 eV off, against 1.03 eV for predicting no change, but among the metal oxides alone it was hardly better than predicting no change. Barriers for electrons failed the same check (1.6 eV off, no better than no change), and oxynitrides, the interface's own dipole and the other properties are unchecked.", "properties": {"barrier for holes": {"bar": "missed, with an error in a change of 0.63 eV, where 0.5 was allowed and predicting no change gives 1.03", "least_change_taken_as_resolved": "0.65 eV"}}, "failed": {"barrier for electrons": "an error in a change of 1.63 eV, against a bar of 0.50 and 1.60 for predicting no change"}}, "known_limit": "Against 12 measured cases on GaN and SiC, ten of this method's conduction edges were within about 0.8 eV, as often high as low. MgO's was about 3 eV too low, and that of an oxide of Al and Ti 1.5 eV too high. So a change in the barrier for electrons between insulators was no better than predicting none.", "caveats": ["By our own rule, a cell is partly crystallised if its cations' strongest Bragg peak is over half a perfect crystal's. Glassy ones have 0.15 to 0.4 of it, and some lie between.", "The hybrid's gaps of these glasses can miss those of real films by about 2 eV either way. Silica's is 9.9 eV against a measured 8.9 (Afanas'ev and Stesmans, 2000), and MgO's barriers on GaN are 2.3 eV for holes and 0.1 for electrons, against a measured 1.2 and 2.8 (Supardan and colleagues, 2019)."], "quench_ps": 14.1, "partly_crystallised": false, "strongest_bragg_peak_of_the_cations": 0.202, "barriers_ev": {"electrons": 2.109, "holes": 1.573}, "r2scan_gap_at_one_k_point_ev": 2.305, "largest_force_left_ev_angstrom": 0.035, "structure_from_learned_potential": {"lattice_angstrom": [[9.567, 5.524, 0.0], [-9.567, 5.524, 0.0], [0.0, 0.0, 46.898]], "sites_fractional": [["Ga", 0.0133, 0.4922, 0.5973], ["Ga", 0.1677, 0.8275, 0.5971], ["Ga", 0.0011, 0.0044, 0.5997], ["Ga", 0.1662, 0.3438, 0.5976], ["Ga", 0.3379, 0.6681, 0.596], ["Ga", 0.334, 0.1678, 0.592], ["Ga", 0.4952, 0.4946, 0.6016], ["Ga", 0.6649, 0.8293, 0.5985], ["Ga", 0.5015, 0.9977, 0.5993], ["Ga", 0.6713, 0.3396, 0.5988], ["Ga", 0.8357, 0.6719, 0.5965], ["Ga", 0.8264, 0.1673, 0.6014], ["N", 0.1681, 0.6621, 0.5829], ["N", 0.3341, 0.9997, 0.585], ["N", 0.1679, 0.173, 0.5856], ["N", 0.3363, 0.5001, 0.5834], ["N", 0.5032, 0.8362, 0.5836], ["N", 0.5001, 0.3338, 0.5841], ["N", 0.6619, 0.66, 0.5847], ["N", 0.8321, 0.0013, 0.5865], ["N", 0.6626, 0.1688, 0.5853], ["N", 0.8457, 0.5045, 0.5862], ["N", 0.0052, 0.8395, 0.585], ["N", 0.9911, 0.3209, 0.5829], ["Ga", 0.1666, 0.6653, 0.542], ["Ga", 0.3344, 0.999, 0.5425], ["Ga", 0.1654, 0.1678, 0.5427], ["Ga", 0.3344, 0.4998, 0.5427], ["Ga", 0.5007, 0.8339, 0.5427], ["Ga", 0.5015, 0.3356, 0.5425], ["Ga", 0.6645, 0.6652, 0.5432], ["Ga", 0.8327, 0.001, 0.5441], ["Ga", 0.6666, 0.167, 0.5437], ["Ga", 0.8355, 0.5004, 0.5435], ["Ga", 0.0009, 0.8347, 0.543], ["Ga", 0.9981, 0.3312, 0.5423], ["N", 0.0, 0.5, 0.5292], ["N", 0.1667, 0.8333, 0.5292], ["N", 0.0, 0.0, 0.5292], ["N", 0.1667, 0.3333, 0.5292], ["N", 0.3333, 0.6667, 0.5292], ["N", 0.3333, 0.1667, 0.5292], ["N", 0.5, 0.5, 0.5292], ["N", 0.6667, 0.8333, 0.5292], ["N", 0.5, 0.0, 0.5292], ["N", 0.6667, 0.3333, 0.5292], ["N", 0.8333, 0.6667, 0.5292], ["N", 0.8333, 0.1667, 0.5292], ["Ga", 0.0, 0.5, 0.4875], ["Ga", 0.1667, 0.8333, 0.4875], ["Ga", 0.0, 0.0, 0.4875], ["Ga", 0.1667, 0.3333, 0.4875], ["Ga", 0.3333, 0.6667, 0.4875], ["Ga", 0.3333, 0.1667, 0.4875], ["Ga", 0.5, 0.5, 0.4875], ["Ga", 0.6667, 0.8333, 0.4875], ["Ga", 0.5, 0.0, 0.4875], ["Ga", 0.6667, 0.3333, 0.4875], ["Ga", 0.8333, 0.6667, 0.4875], ["Ga", 0.8333, 0.1667, 0.4875], ["N", 0.1667, 0.6667, 0.4739], ["N", 0.3333, 1.0, 0.4739], ["N", 0.1667, 0.1667, 0.4739], ["N", 0.3333, 0.5, 0.4739], ["N", 0.5, 0.8333, 0.4739], ["N", 0.5, 0.3333, 0.4739], ["N", 0.6667, 0.6667, 0.4739], ["N", 0.8333, 1.0, 0.4739], ["N", 0.6667, 0.1667, 0.4739], ["N", 0.8333, 0.5, 0.4739], ["N", 0.0, 0.8333, 0.4739], ["N", 1.0, 0.3333, 0.4739], ["Ga", 0.1667, 0.6667, 0.4321], ["Ga", 0.3333, 1.0, 0.4321], ["Ga", 0.1667, 0.1667, 0.4321], ["Ga", 0.3333, 0.5, 0.4321], ["Ga", 0.5, 0.8333, 0.4321], ["Ga", 0.5, 0.3333, 0.4321], ["Ga", 0.6667, 0.6667, 0.4321], ["Ga", 0.8333, 1.0, 0.4321], ["Ga", 0.6667, 0.1667, 0.4321], ["Ga", 0.8333, 0.5, 0.4321], ["Ga", 0.0, 0.8333, 0.4321], ["Ga", 1.0, 0.3333, 0.4321], ["N", 0.0, 0.5, 0.4185], ["N", 0.1667, 0.8333, 0.4185], ["N", 0.0, 0.0, 0.4185], ["N", 0.1667, 0.3333, 0.4185], ["N", 0.3333, 0.6667, 0.4185], ["N", 0.3333, 0.1667, 0.4185], ["N", 0.5, 0.5, 0.4185], ["N", 0.6667, 0.8333, 0.4185], ["N", 0.5, 0.0, 0.4185], ["N", 0.6667, 0.3333, 0.4185], ["N", 0.8333, 0.6667, 0.4185], ["N", 0.8333, 0.1667, 0.4185], ["Ga", 0.0, 0.5, 0.3768], ["Ga", 0.1667, 0.8333, 0.3768], ["Ga", 0.0, 0.0, 0.3768], ["Ga", 0.1667, 0.3333, 0.3768], ["Ga", 0.3333, 0.6667, 0.3768], ["Ga", 0.3333, 0.1667, 0.3768], ["Ga", 0.5, 0.5, 0.3768], ["Ga", 0.6667, 0.8333, 0.3768], ["Ga", 0.5, 0.0, 0.3768], ["Ga", 0.6667, 0.3333, 0.3768], ["Ga", 0.8333, 0.6667, 0.3768], ["Ga", 0.8333, 0.1667, 0.3768], ["N", 0.1667, 0.6667, 0.3631], ["N", 0.3333, 1.0, 0.3631], ["N", 0.1667, 0.1667, 0.3631], ["N", 0.3333, 0.5, 0.3631], ["N", 0.5, 0.8333, 0.3631], ["N", 0.5, 0.3333, 0.3631], ["N", 0.6667, 0.6667, 0.3631], ["N", 0.8333, 1.0, 0.3631], ["N", 0.6667, 0.1667, 0.3631], ["N", 0.8333, 0.5, 0.3631], ["N", 0.0, 0.8333, 0.3631], ["N", 1.0, 0.3333, 0.3631], ["H", 0.3333, 1.0, 0.3414], ["H", 0.1667, 0.1667, 0.3414], ["H", 0.3333, 0.5, 0.3414], ["H", 0.5, 0.8333, 0.3414], ["H", 0.6667, 0.6667, 0.3414], ["H", 0.6667, 0.1667, 0.3414], ["H", 0.8333, 0.5, 0.3414], ["H", 0.0, 0.8333, 0.3414], ["H", 1.0, 0.3333, 0.3414], ["Ga", 0.0018, 0.5045, 0.0001], ["Ga", 0.1689, 0.8292, 0.0011], ["Ga", 0.0032, 0.9983, 0.0066], ["Ga", 0.1616, 0.3331, 0.9985], ["Ga", 0.3343, 0.6659, 0.0015], ["Ga", 0.3371, 0.1671, 0.0008], ["Ga", 0.5018, 0.4982, 0.0007], ["Ga", 0.6668, 0.8289, 0.9987], ["Ga", 0.502, 0.9986, 0.0035], ["Ga", 0.6709, 0.3336, 0.9982], ["Ga", 0.835, 0.6665, 0.9983], ["Ga", 0.8257, 0.1566, 0.9986], ["N", 0.1693, 0.6666, 0.0156], ["N", 0.3336, 0.9981, 0.0145], ["N", 0.1692, 0.1686, 0.0133], ["N", 0.3315, 0.4954, 0.0133], ["N", 0.5045, 0.8322, 0.0143], ["N", 0.5035, 0.3315, 0.0135], ["N", 0.6696, 0.6674, 0.0136], ["N", 0.835, 0.9946, 0.0143], ["N", 0.6675, 0.1665, 0.0141], ["N", 0.833, 0.5016, 0.0132], ["N", 0.0044, 0.8319, 0.014], ["N", 0.9918, 0.3294, 0.0123], ["Ga", 0.167, 0.6665, 0.0562], ["Ga", 0.3331, 0.9996, 0.0559], ["Ga", 0.1686, 0.1688, 0.0558], ["Ga", 0.3331, 0.4991, 0.055], ["Ga", 0.5009, 0.8327, 0.0557], ["Ga", 0.5016, 0.3334, 0.0551], ["Ga", 0.6676, 0.6674, 0.055], ["Ga", 0.8319, 0.9992, 0.056], ["Ga", 0.6676, 0.1679, 0.0554], ["Ga", 0.833, 0.5002, 0.0548], ["Ga", 0.0002, 0.8313, 0.056], ["Ga", 0.9985, 0.3328, 0.0545], ["N", 0.0, 0.5, 0.069], ["N", 0.1667, 0.8333, 0.069], ["N", 0.0, 0.0, 0.069], ["N", 0.1667, 0.3333, 0.069], ["N", 0.3333, 0.6667, 0.069], ["N", 0.3333, 0.1667, 0.069], ["N", 0.5, 0.5, 0.069], ["N", 0.6667, 0.8333, 0.069], ["N", 0.5, 0.0, 0.069], ["N", 0.6667, 0.3333, 0.069], ["N", 0.8333, 0.6667, 0.069], ["N", 0.8333, 0.1667, 0.069], ["Ga", 0.0, 0.5, 0.1108], ["Ga", 0.1667, 0.8333, 0.1108], ["Ga", 0.0, 0.0, 0.1108], ["Ga", 0.1667, 0.3333, 0.1108], ["Ga", 0.3333, 0.6667, 0.1108], ["Ga", 0.3333, 0.1667, 0.1108], ["Ga", 0.5, 0.5, 0.1108], ["Ga", 0.6667, 0.8333, 0.1108], ["Ga", 0.5, 0.0, 0.1108], ["Ga", 0.6667, 0.3333, 0.1108], ["Ga", 0.8333, 0.6667, 0.1108], ["Ga", 0.8333, 0.1667, 0.1108], ["N", 0.1667, 0.6667, 0.1244], ["N", 0.3333, 1.0, 0.1244], ["N", 0.1667, 0.1667, 0.1244], ["N", 0.3333, 0.5, 0.1244], ["N", 0.5, 0.8333, 0.1244], ["N", 0.5, 0.3333, 0.1244], ["N", 0.6667, 0.6667, 0.1244], ["N", 0.8333, 1.0, 0.1244], ["N", 0.6667, 0.1667, 0.1244], ["N", 0.8333, 0.5, 0.1244], ["N", 0.0, 0.8333, 0.1244], ["N", 1.0, 0.3333, 0.1244], ["Ga", 0.1667, 0.6667, 0.1661], ["Ga", 0.3333, 1.0, 0.1661], ["Ga", 0.1667, 0.1667, 0.1661], ["Ga", 0.3333, 0.5, 0.1661], ["Ga", 0.5, 0.8333, 0.1661], ["Ga", 0.5, 0.3333, 0.1661], ["Ga", 0.6667, 0.6667, 0.1661], ["Ga", 0.8333, 1.0, 0.1661], ["Ga", 0.6667, 0.1667, 0.1661], ["Ga", 0.8333, 0.5, 0.1661], ["Ga", 0.0, 0.8333, 0.1661], ["Ga", 1.0, 0.3333, 0.1661], ["N", 0.0, 0.5, 0.1798], ["N", 0.1667, 0.8333, 0.1798], ["N", 0.0, 0.0, 0.1798], ["N", 0.1667, 0.3333, 0.1798], ["N", 0.3333, 0.6667, 0.1798], ["N", 0.3333, 0.1667, 0.1798], ["N", 0.5, 0.5, 0.1798], ["N", 0.6667, 0.8333, 0.1798], ["N", 0.5, 0.0, 0.1798], ["N", 0.6667, 0.3333, 0.1798], ["N", 0.8333, 0.6667, 0.1798], ["N", 0.8333, 0.1667, 0.1798], ["Ga", 0.0, 0.5, 0.2215], ["Ga", 0.1667, 0.8333, 0.2215], ["Ga", 0.0, 0.0, 0.2215], ["Ga", 0.1667, 0.3333, 0.2215], ["Ga", 0.3333, 0.6667, 0.2215], ["Ga", 0.3333, 0.1667, 0.2215], ["Ga", 0.5, 0.5, 0.2215], ["Ga", 0.6667, 0.8333, 0.2215], ["Ga", 0.5, 0.0, 0.2215], ["Ga", 0.6667, 0.3333, 0.2215], ["Ga", 0.8333, 0.6667, 0.2215], ["Ga", 0.8333, 0.1667, 0.2215], ["N", 0.1667, 0.6667, 0.2352], ["N", 0.3333, 1.0, 0.2352], ["N", 0.1667, 0.1667, 0.2352], ["N", 0.3333, 0.5, 0.2352], ["N", 0.5, 0.8333, 0.2352], ["N", 0.5, 0.3333, 0.2352], ["N", 0.6667, 0.6667, 0.2352], ["N", 0.8333, 1.0, 0.2352], ["N", 0.6667, 0.1667, 0.2352], ["N", 0.8333, 0.5, 0.2352], ["N", 0.0, 0.8333, 0.2352], ["N", 1.0, 0.3333, 0.2352], ["H", 0.3333, 1.0, 0.2569], ["H", 0.1667, 0.1667, 0.2569], ["H", 0.3333, 0.5, 0.2569], ["H", 0.5, 0.8333, 0.2569], ["H", 0.6667, 0.6667, 0.2569], ["H", 0.6667, 0.1667, 0.2569], ["H", 0.8333, 0.5, 0.2569], ["H", 0.0, 0.8333, 0.2569], ["H", 1.0, 0.3333, 0.2569], ["O", 0.6472, 0.0811, 0.8634], ["O", 0.2884, 0.3058, 0.7955], ["O", 0.6457, 0.4015, 0.6332], ["O", 0.7574, 0.0451, 0.966], ["O", 0.6513, 0.6002, 0.6724], ["Ge", 0.7848, 0.357, 0.928], ["O", 0.258, 0.7537, 0.8157], ["O", 0.3399, 0.1446, 0.9619], ["O", 0.6312, 0.294, 0.845], ["O", 0.0505, 0.8358, 0.6701], ["O", 0.841, 0.8773, 0.68], ["Ge", 0.0241, 0.9773, 0.6699], ["Ge", 0.78, 0.9533, 0.7062], ["O", 0.8494, 0.0629, 0.8916], ["O", 0.1402, 0.991, 0.8027], ["Ge", 0.6861, 0.6506, 0.835], ["O", 0.6126, 0.7323, 0.8165], ["Be", 0.855, 0.9627, 0.7615], ["Ge", 0.7832, 0.662, 0.7746], ["Ge", 0.0221, 0.4103, 0.8534], ["O", 0.8646, 0.7313, 0.9621], ["O", 0.455, 0.9418, 0.7356], ["O", 0.8784, 0.5197, 0.6707], ["O", 0.042, 0.6006, 0.7182], ["O", 0.9029, 0.0241, 0.7319], ["Ge", 0.9872, 0.8361, 0.8694], ["Ge", 0.3446, 0.0034, 0.9484], ["Be", 0.6994, 0.0269, 0.8882], ["Ge", 0.089, 0.8896, 0.7722], ["Ge", 0.5415, 0.6072, 0.9361], ["O", 0.8164, 0.5617, 0.7503], ["O", 0.3407, 0.0559, 0.6588], ["Be", 0.5252, 0.2357, 0.7073], ["Be", 0.6736, 0.2807, 0.8135], ["O", 0.8056, 0.7384, 0.8617], ["O", 0.2588, 0.4438, 0.7468], ["O", 0.6895, 0.6655, 0.9151], ["O", 0.3521, 0.1831, 0.8378], ["O", 0.5321, 0.934, 0.8177], ["O", 0.9133, 0.3323, 0.6947], ["Ge", 0.9981, 0.5754, 0.7532], ["Be", 0.9778, 0.492, 0.689], ["O", 0.3632, 0.1056, 0.7136], ["O", 0.3673, 0.8971, 0.8631], ["O", 0.1699, 0.141, 0.7499], ["O", 0.3247, 0.6708, 0.963], ["O", 0.1566, 0.098, 0.6922], ["O", 0.4818, 0.5388, 0.7136], ["Ge", 0.0749, 0.3334, 0.9282], ["O", 0.8241, 0.7038, 0.6351], ["Be", 0.4867, 0.2019, 0.9046], ["O", 0.6275, 0.8138, 0.7238], ["Be", 0.7305, 0.7581, 0.6545], ["Be", 0.1938, 0.671, 0.7049], ["Ge", 0.1839, 0.6628, 0.945], ["O", 0.0253, 0.5728, 0.9639], ["O", 0.4007, 0.5207, 0.9139], ["Be", 0.5519, 0.7005, 0.7864], ["O", 0.2016, 0.843, 0.9604], ["O", 0.1633, 0.2863, 0.9041], ["Be", 0.4962, 0.0794, 0.6584], ["O", 0.6468, 0.3329, 0.7863], ["Ge", 0.2436, 0.5424, 0.655], ["Ge", 0.7774, 0.2166, 0.6741], ["Ge", 0.2994, 0.1542, 0.802], ["O", 0.4166, 0.7003, 0.7796], ["O", 0.5974, 0.7778, 0.9581], ["Ge", 0.4675, 0.8236, 0.7145], ["Be", 0.13, 0.6403, 0.8002], ["Be", 0.2314, 0.8043, 0.8449], ["O", 0.0437, 0.2645, 0.8465], ["O", 0.1437, 0.573, 0.7711], ["O", 0.1406, 0.5143, 0.9209], ["O", 0.5393, 0.4963, 0.8474], ["O", 0.449, 0.3084, 0.6853], ["Be", 0.3278, 0.9553, 0.7241], ["Be", 0.5294, 0.2299, 0.7652], ["Ge", 0.7142, 0.0105, 0.8103], ["Be", 0.5145, 0.8292, 0.6485], ["O", 0.3968, 0.1184, 0.7787], ["O", 0.4879, 0.9835, 0.9625], ["Be", 0.2078, 0.0743, 0.7253], ["O", 0.1274, 0.4381, 0.6278], ["O", 0.0169, 0.2389, 0.7794], ["Ge", 0.7578, 0.5414, 0.6545], ["Be", 0.3221, 0.151, 0.6839], ["O", 0.7336, 0.9579, 0.7772], ["Be", 0.7277, 0.3862, 0.7563], ["O", 0.1712, 0.5587, 0.8645], ["O", 0.8552, 0.5309, 0.9176], ["O", 0.0119, 0.466, 0.8164], ["O", 0.1428, 0.5855, 0.6761], ["Ge", 0.1856, 0.2873, 0.7654], ["Ge", 0.4919, 0.3248, 0.8544], ["Be", 0.3536, 0.8978, 0.8953], ["Ge", 0.8484, 0.682, 0.9264], ["O", 0.1693, 0.9171, 0.7394], ["Ge", 0.2203, 0.8714, 0.6641], ["O", 0.6466, 0.2555, 0.903], ["O", 0.8295, 0.9976, 0.833], ["O", 0.8692, 0.3546, 0.8714], ["O", 0.6498, 0.817, 0.6375], ["Be", 0.7086, 0.2462, 0.8698], ["O", 0.0385, 0.7105, 0.7814], ["O", 0.2553, 0.7545, 0.9108], ["O", 0.3741, 0.6808, 0.6347], ["O", 0.986, 0.8142, 0.907], ["O", 0.5144, 0.9774, 0.6382], ["O", 0.2698, 0.836, 0.6973], ["O", 0.4776, 0.7901, 0.6797], ["O", 0.2042, 0.7874, 0.6325], ["Ge", 0.6139, 0.9407, 0.9453], ["Be", 0.4015, 0.7941, 0.803], ["Ge", 0.4641, 0.4676, 0.6758], ["O", 0.5799, 0.9359, 0.91], ["O", 0.8819, 0.3905, 0.7616], ["O", 0.0292, 0.0531, 0.6375], ["O", 0.0504, 0.0148, 0.8632], ["O", 0.815, 0.2284, 0.6372], ["O", 0.6033, 0.2903, 0.7361], ["O", 0.5296, 0.4952, 0.963], ["Be", 0.2883, 0.5996, 0.759], ["O", 0.6943, 0.3175, 0.9603], ["Be", 0.5864, 0.6566, 0.7314], ["O", 0.4205, 0.4551, 0.638], ["Ge", 0.9475, 0.094, 0.8612], ["O", 0.6036, 0.1911, 0.6791], ["Ge", 0.9352, 0.3273, 0.7909], ["Be", 0.2015, 0.6086, 0.8944], ["O", 0.624, 0.6475, 0.7634], ["O", 0.9057, 0.8463, 0.7689], ["Be", 0.3256, 0.3676, 0.9034], ["O", 0.8951, 0.2841, 0.9308], ["O", 0.1191, 0.2965, 0.9614], ["O", 0.2918, 0.4599, 0.682], ["O", 0.4309, 0.2959, 0.8908], ["Be", 0.3269, 0.5111, 0.7162], ["O", 0.7723, 0.2044, 0.808], ["O", 0.0871, 0.7787, 0.8531], ["O", 0.7244, 0.0442, 0.6862], ["O", 0.3822, 0.0379, 0.9122], ["O", 0.7792, 0.6103, 0.8093], ["Be", 0.5106, 0.9746, 0.8491], ["O", 0.3164, 0.6553, 0.7242]]}, "structure_after_r2scan": {"lattice_angstrom": [[9.567, 5.524, 0.0], [-9.567, 5.524, 0.0], [0.0, 0.0, 46.898]], "sites_fractional": [["Ga", 0.0116, 0.4938, 0.5977], ["Ga", 0.1651, 0.8279, 0.597], ["Ga", 0.9991, 0.0049, 0.5995], ["Ga", 0.1645, 0.3448, 0.5979], ["Ga", 0.3364, 0.6678, 0.5958], ["Ga", 0.3317, 0.1675, 0.5926], ["Ga", 0.4952, 0.494, 0.6022], ["Ga", 0.6624, 0.8298, 0.5985], ["Ga", 0.4997, 0.9986, 0.5993], ["Ga", 0.6699, 0.3418, 0.5989], ["Ga", 0.8337, 0.6737, 0.597], ["Ga", 0.8249, 0.1685, 0.6015], ["N", 0.1671, 0.6631, 0.583], ["N", 0.3318, 0.9994, 0.585], ["N", 0.1664, 0.1738, 0.5856], ["N", 0.3352, 0.5002, 0.5836], ["N", 0.5015, 0.8371, 0.5835], ["N", 0.4976, 0.333, 0.584], ["N", 0.6603, 0.661, 0.5848], ["N", 0.8302, 0.002, 0.5865], ["N", 0.6613, 0.1701, 0.5854], ["N", 0.8449, 0.5065, 0.5863], ["N", 0.0029, 0.8402, 0.5848], ["N", 0.9896, 0.3222, 0.583], ["Ga", 0.1665, 0.6653, 0.5422], ["Ga", 0.3341, 0.999, 0.5426], ["Ga", 0.1653, 0.1681, 0.5429], ["Ga", 0.3344, 0.4998, 0.5429], ["Ga", 0.5007, 0.8341, 0.5427], ["Ga", 0.501, 0.3355, 0.5426], ["Ga", 0.6642, 0.6653, 0.5435], ["Ga", 0.8323, 0.001, 0.5442], ["Ga", 0.6664, 0.1673, 0.5438], ["Ga", 0.8357, 0.501, 0.5437], ["Ga", 0.0003, 0.8346, 0.5431], ["Ga", 0.9979, 0.3313, 0.5424], ["N", 0.0, 0.5, 0.5292], ["N", 0.1667, 0.8333, 0.5292], ["N", 0.0, 0.0, 0.5292], ["N", 0.1667, 0.3333, 0.5292], ["N", 0.3333, 0.6667, 0.5292], ["N", 0.3333, 0.1667, 0.5292], ["N", 0.5, 0.5, 0.5292], ["N", 0.6667, 0.8333, 0.5292], ["N", 0.5, 0.0, 0.5292], ["N", 0.6667, 0.3333, 0.5292], ["N", 0.8333, 0.6667, 0.5292], ["N", 0.8333, 0.1667, 0.5292], ["Ga", 0.0, 0.5, 0.4875], ["Ga", 0.1667, 0.8333, 0.4875], ["Ga", 0.0, 0.0, 0.4875], ["Ga", 0.1667, 0.3333, 0.4875], ["Ga", 0.3333, 0.6667, 0.4875], ["Ga", 0.3333, 0.1667, 0.4875], ["Ga", 0.5, 0.5, 0.4875], ["Ga", 0.6667, 0.8333, 0.4875], ["Ga", 0.5, 0.0, 0.4875], ["Ga", 0.6667, 0.3333, 0.4875], ["Ga", 0.8333, 0.6667, 0.4875], ["Ga", 0.8333, 0.1667, 0.4875], ["N", 0.1667, 0.6667, 0.4739], ["N", 0.3333, 1.0, 0.4739], ["N", 0.1667, 0.1667, 0.4739], ["N", 0.3333, 0.5, 0.4739], ["N", 0.5, 0.8333, 0.4739], ["N", 0.5, 0.3333, 0.4739], ["N", 0.6667, 0.6667, 0.4739], ["N", 0.8333, 1.0, 0.4739], ["N", 0.6667, 0.1667, 0.4739], ["N", 0.8333, 0.5, 0.4739], ["N", 0.0, 0.8333, 0.4739], ["N", 1.0, 0.3333, 0.4739], ["Ga", 0.1667, 0.6667, 0.4321], ["Ga", 0.3333, 1.0, 0.4321], ["Ga", 0.1667, 0.1667, 0.4321], ["Ga", 0.3333, 0.5, 0.4321], ["Ga", 0.5, 0.8333, 0.4321], ["Ga", 0.5, 0.3333, 0.4321], ["Ga", 0.6667, 0.6667, 0.4321], ["Ga", 0.8333, 1.0, 0.4321], ["Ga", 0.6667, 0.1667, 0.4321], ["Ga", 0.8333, 0.5, 0.4321], ["Ga", 0.0, 0.8333, 0.4321], ["Ga", 1.0, 0.3333, 0.4321], ["N", 0.0, 0.5, 0.4185], ["N", 0.1667, 0.8333, 0.4185], ["N", 0.0, 0.0, 0.4185], ["N", 0.1667, 0.3333, 0.4185], ["N", 0.3333, 0.6667, 0.4185], ["N", 0.3333, 0.1667, 0.4185], ["N", 0.5, 0.5, 0.4185], ["N", 0.6667, 0.8333, 0.4185], ["N", 0.5, 0.0, 0.4185], ["N", 0.6667, 0.3333, 0.4185], ["N", 0.8333, 0.6667, 0.4185], ["N", 0.8333, 0.1667, 0.4185], ["Ga", 0.0, 0.5, 0.3768], ["Ga", 0.1667, 0.8333, 0.3768], ["Ga", 0.0, 0.0, 0.3768], ["Ga", 0.1667, 0.3333, 0.3768], ["Ga", 0.3333, 0.6667, 0.3768], ["Ga", 0.3333, 0.1667, 0.3768], ["Ga", 0.5, 0.5, 0.3768], ["Ga", 0.6667, 0.8333, 0.3768], ["Ga", 0.5, 0.0, 0.3768], ["Ga", 0.6667, 0.3333, 0.3768], ["Ga", 0.8333, 0.6667, 0.3768], ["Ga", 0.8333, 0.1667, 0.3768], ["N", 0.1667, 0.6667, 0.3631], ["N", 0.3333, 1.0, 0.3631], ["N", 0.1667, 0.1667, 0.3631], ["N", 0.3333, 0.5, 0.3631], ["N", 0.5, 0.8333, 0.3631], ["N", 0.5, 0.3333, 0.3631], ["N", 0.6667, 0.6667, 0.3631], ["N", 0.8333, 1.0, 0.3631], ["N", 0.6667, 0.1667, 0.3631], ["N", 0.8333, 0.5, 0.3631], ["N", 0.0, 0.8333, 0.3631], ["N", 1.0, 0.3333, 0.3631], ["H", 0.3333, 1.0, 0.3414], ["H", 0.1667, 0.1667, 0.3414], ["H", 0.3333, 0.5, 0.3414], ["H", 0.5, 0.8333, 0.3414], ["H", 0.6667, 0.6667, 0.3414], ["H", 0.6667, 0.1667, 0.3414], ["H", 0.8333, 0.5, 0.3414], ["H", 0.0, 0.8333, 0.3414], ["H", 1.0, 0.3333, 0.3414], ["Ga", 0.0011, 0.5047, 0.0002], ["Ga", 0.1691, 0.8294, 0.001], ["Ga", 0.0046, 0.9996, 0.0061], ["Ga", 0.1615, 0.333, 0.9981], ["Ga", 0.334, 0.6658, 0.0009], ["Ga", 0.3386, 0.1684, 0.0005], ["Ga", 0.5024, 0.4994, 0.0003], ["Ga", 0.6699, 0.8349, 0.9977], ["Ga", 0.5025, 0.9988, 0.0028], ["Ga", 0.6712, 0.3343, 0.998], ["Ga", 0.8348, 0.6676, 0.9981], ["Ga", 0.8265, 0.1556, 0.9988], ["N", 0.1695, 0.6671, 0.0155], ["N", 0.3344, 0.9985, 0.0143], ["N", 0.1709, 0.1697, 0.0132], ["N", 0.3312, 0.4958, 0.013], ["N", 0.5042, 0.8323, 0.0138], ["N", 0.5045, 0.3327, 0.0135], ["N", 0.6698, 0.6702, 0.013], ["N", 0.8384, 0.997, 0.0149], ["N", 0.668, 0.1666, 0.0138], ["N", 0.8327, 0.5024, 0.0131], ["N", 0.0046, 0.8325, 0.0138], ["N", 0.9921, 0.3299, 0.0123], ["Ga", 0.167, 0.6665, 0.0561], ["Ga", 0.3333, 0.9997, 0.0557], ["Ga", 0.1687, 0.1689, 0.0556], ["Ga", 0.333, 0.4992, 0.0548], ["Ga", 0.5008, 0.8327, 0.0554], ["Ga", 0.5016, 0.3336, 0.055], ["Ga", 0.6675, 0.6678, 0.0546], ["Ga", 0.8323, 0.9994, 0.0562], ["Ga", 0.6675, 0.1679, 0.0552], ["Ga", 0.8327, 0.5002, 0.0547], ["Ga", 0.0001, 0.8314, 0.0558], ["Ga", 0.9985, 0.3329, 0.0544], ["N", 0.0, 0.5, 0.069], ["N", 0.1667, 0.8333, 0.069], ["N", 0.0, 0.0, 0.069], ["N", 0.1667, 0.3333, 0.069], ["N", 0.3333, 0.6667, 0.069], ["N", 0.3333, 0.1667, 0.069], ["N", 0.5, 0.5, 0.069], ["N", 0.6667, 0.8333, 0.069], ["N", 0.5, 0.0, 0.069], ["N", 0.6667, 0.3333, 0.069], ["N", 0.8333, 0.6667, 0.069], ["N", 0.8333, 0.1667, 0.069], ["Ga", 0.0, 0.5, 0.1108], ["Ga", 0.1667, 0.8333, 0.1108], ["Ga", 0.0, 0.0, 0.1108], ["Ga", 0.1667, 0.3333, 0.1108], ["Ga", 0.3333, 0.6667, 0.1108], ["Ga", 0.3333, 0.1667, 0.1108], ["Ga", 0.5, 0.5, 0.1108], ["Ga", 0.6667, 0.8333, 0.1108], ["Ga", 0.5, 0.0, 0.1108], ["Ga", 0.6667, 0.3333, 0.1108], ["Ga", 0.8333, 0.6667, 0.1108], ["Ga", 0.8333, 0.1667, 0.1108], ["N", 0.1667, 0.6667, 0.1244], ["N", 0.3333, 1.0, 0.1244], ["N", 0.1667, 0.1667, 0.1244], ["N", 0.3333, 0.5, 0.1244], ["N", 0.5, 0.8333, 0.1244], ["N", 0.5, 0.3333, 0.1244], ["N", 0.6667, 0.6667, 0.1244], ["N", 0.8333, 1.0, 0.1244], ["N", 0.6667, 0.1667, 0.1244], ["N", 0.8333, 0.5, 0.1244], ["N", 0.0, 0.8333, 0.1244], ["N", 1.0, 0.3333, 0.1244], ["Ga", 0.1667, 0.6667, 0.1661], ["Ga", 0.3333, 1.0, 0.1661], ["Ga", 0.1667, 0.1667, 0.1661], ["Ga", 0.3333, 0.5, 0.1661], ["Ga", 0.5, 0.8333, 0.1661], ["Ga", 0.5, 0.3333, 0.1661], ["Ga", 0.6667, 0.6667, 0.1661], ["Ga", 0.8333, 1.0, 0.1661], ["Ga", 0.6667, 0.1667, 0.1661], ["Ga", 0.8333, 0.5, 0.1661], ["Ga", 0.0, 0.8333, 0.1661], ["Ga", 1.0, 0.3333, 0.1661], ["N", 0.0, 0.5, 0.1798], ["N", 0.1667, 0.8333, 0.1798], ["N", 0.0, 0.0, 0.1798], ["N", 0.1667, 0.3333, 0.1798], ["N", 0.3333, 0.6667, 0.1798], ["N", 0.3333, 0.1667, 0.1798], ["N", 0.5, 0.5, 0.1798], ["N", 0.6667, 0.8333, 0.1798], ["N", 0.5, 0.0, 0.1798], ["N", 0.6667, 0.3333, 0.1798], ["N", 0.8333, 0.6667, 0.1798], ["N", 0.8333, 0.1667, 0.1798], ["Ga", 0.0, 0.5, 0.2215], ["Ga", 0.1667, 0.8333, 0.2215], ["Ga", 0.0, 0.0, 0.2215], ["Ga", 0.1667, 0.3333, 0.2215], ["Ga", 0.3333, 0.6667, 0.2215], ["Ga", 0.3333, 0.1667, 0.2215], ["Ga", 0.5, 0.5, 0.2215], ["Ga", 0.6667, 0.8333, 0.2215], ["Ga", 0.5, 0.0, 0.2215], ["Ga", 0.6667, 0.3333, 0.2215], ["Ga", 0.8333, 0.6667, 0.2215], ["Ga", 0.8333, 0.1667, 0.2215], ["N", 0.1667, 0.6667, 0.2352], ["N", 0.3333, 1.0, 0.2352], ["N", 0.1667, 0.1667, 0.2352], ["N", 0.3333, 0.5, 0.2352], ["N", 0.5, 0.8333, 0.2352], ["N", 0.5, 0.3333, 0.2352], ["N", 0.6667, 0.6667, 0.2352], ["N", 0.8333, 1.0, 0.2352], ["N", 0.6667, 0.1667, 0.2352], ["N", 0.8333, 0.5, 0.2352], ["N", 0.0, 0.8333, 0.2352], ["N", 1.0, 0.3333, 0.2352], ["H", 0.3333, 1.0, 0.2569], ["H", 0.1667, 0.1667, 0.2569], ["H", 0.3333, 0.5, 0.2569], ["H", 0.5, 0.8333, 0.2569], ["H", 0.6667, 0.6667, 0.2569], ["H", 0.6667, 0.1667, 0.2569], ["H", 0.8333, 0.5, 0.2569], ["H", 0.0, 0.8333, 0.2569], ["H", 1.0, 0.3333, 0.2569], ["O", 0.638, 0.0797, 0.8633], ["O", 0.2807, 0.3081, 0.7953], ["O", 0.6421, 0.4175, 0.6315], ["O", 0.7408, 0.0208, 0.9685], ["O", 0.6465, 0.606, 0.6728], ["Ge", 0.7789, 0.3537, 0.9278], ["O", 0.2492, 0.7552, 0.8151], ["O", 0.3399, 0.1432, 0.9618], ["O", 0.6232, 0.2937, 0.845], ["O", 0.0389, 0.8403, 0.6733], ["O", 0.831, 0.8873, 0.6793], ["Ge", 0.0155, 0.9833, 0.6706], ["Ge", 0.7694, 0.9563, 0.707], ["O", 0.8448, 0.067, 0.8911], ["O", 0.1315, 0.993, 0.8023], ["Ge", 0.6771, 0.6513, 0.8352], ["O", 0.6017, 0.7308, 0.8167], ["Be", 0.8475, 0.9645, 0.7616], ["Ge", 0.7738, 0.6632, 0.7749], ["Ge", 0.0127, 0.4086, 0.8528], ["O", 0.8592, 0.7285, 0.9616], ["O", 0.4456, 0.9445, 0.7352], ["O", 0.872, 0.5176, 0.6686], ["O", 0.0311, 0.6021, 0.7178], ["O", 0.8958, 0.023, 0.7318], ["Ge", 0.9788, 0.8366, 0.8691], ["Ge", 0.3402, 0.9999, 0.9482], ["Be", 0.6939, 0.0277, 0.8878], ["Ge", 0.0799, 0.8913, 0.7719], ["Ge", 0.5331, 0.5979, 0.9355], ["O", 0.8061, 0.563, 0.7503], ["O", 0.3275, 0.0558, 0.6583], ["Be", 0.5154, 0.2379, 0.707], ["Be", 0.6647, 0.2813, 0.8134], ["O", 0.7973, 0.7416, 0.8616], ["O", 0.2503, 0.446, 0.7467], ["O", 0.6806, 0.6504, 0.9145], ["O", 0.3452, 0.1847, 0.8372], ["O", 0.5231, 0.9349, 0.8174], ["O", 0.9023, 0.3328, 0.6947], ["Ge", 0.9875, 0.5766, 0.753], ["Be", 0.9688, 0.4924, 0.6888], ["O", 0.3532, 0.1073, 0.713], ["O", 0.3568, 0.8955, 0.8627], ["O", 0.1613, 0.1443, 0.7497], ["O", 0.3173, 0.6668, 0.9626], ["O", 0.1492, 0.1068, 0.6922], ["O", 0.4737, 0.5409, 0.7137], ["Ge", 0.0665, 0.3268, 0.9281], ["O", 0.8209, 0.7123, 0.6354], ["Be", 0.4787, 0.1987, 0.9045], ["O", 0.6177, 0.8145, 0.724], ["Be", 0.7241, 0.7647, 0.6547], ["Be", 0.184, 0.6718, 0.7049], ["Ge", 0.1759, 0.6579, 0.9446], ["O", 0.0189, 0.5688, 0.9638], ["O", 0.3922, 0.5147, 0.9132], ["Be", 0.5397, 0.6967, 0.7868], ["O", 0.1971, 0.8403, 0.9603], ["O", 0.1542, 0.2796, 0.9039], ["Be", 0.4833, 0.0783, 0.6583], ["O", 0.6363, 0.3333, 0.7862], ["Ge", 0.2374, 0.5452, 0.6552], ["Ge", 0.7657, 0.2165, 0.6743], ["Ge", 0.2909, 0.1558, 0.8015], ["O", 0.4069, 0.7005, 0.7795], ["O", 0.5861, 0.765, 0.9567], ["Ge", 0.4586, 0.8258, 0.7142], ["Be", 0.1209, 0.6414, 0.7998], ["Be", 0.2216, 0.8047, 0.8442], ["O", 0.0367, 0.265, 0.8456], ["O", 0.1335, 0.5742, 0.7707], ["O", 0.1325, 0.5082, 0.9207], ["O", 0.5323, 0.4967, 0.8482], ["O", 0.4415, 0.3115, 0.6846], ["Be", 0.318, 0.9574, 0.7239], ["Be", 0.5203, 0.231, 0.7648], ["Ge", 0.7057, 0.012, 0.8101], ["Be", 0.5047, 0.8301, 0.6486], ["O", 0.3869, 0.119, 0.7779], ["O", 0.4837, 0.9794, 0.9619], ["Be", 0.1981, 0.0779, 0.7251], ["O", 0.1232, 0.4384, 0.6279], ["O", 0.0081, 0.241, 0.7791], ["Ge", 0.7533, 0.5494, 0.6547], ["Be", 0.3128, 0.1548, 0.6835], ["O", 0.7269, 0.9635, 0.7768], ["Be", 0.7173, 0.3878, 0.7563], ["O", 0.1606, 0.5572, 0.864], ["O", 0.8543, 0.5282, 0.9173], ["O", 0.0009, 0.4663, 0.8161], ["O", 0.1341, 0.5852, 0.6763], ["Ge", 0.1771, 0.2901, 0.7654], ["Ge", 0.4842, 0.3247, 0.8542], ["Be", 0.3347, 0.8926, 0.8945], ["Ge", 0.843, 0.6773, 0.926], ["O", 0.1585, 0.9195, 0.7388], ["Ge", 0.205, 0.8716, 0.6646], ["O", 0.6392, 0.2535, 0.903], ["O", 0.8213, 0.9984, 0.8326], ["O", 0.861, 0.3516, 0.8713], ["O", 0.6405, 0.8185, 0.6373], ["Be", 0.7004, 0.2454, 0.8695], ["O", 0.0292, 0.7123, 0.7811], ["O", 0.2439, 0.749, 0.9103], ["O", 0.3629, 0.6859, 0.6346], ["O", 0.978, 0.8126, 0.9067], ["O", 0.503, 0.9768, 0.6383], ["O", 0.2613, 0.8369, 0.697], ["O", 0.4681, 0.7869, 0.6796], ["O", 0.1787, 0.7828, 0.6333], ["Ge", 0.6042, 0.9286, 0.9447], ["Be", 0.3931, 0.7956, 0.8027], ["Ge", 0.4578, 0.4723, 0.6761], ["O", 0.5773, 0.9326, 0.9095], ["O", 0.8716, 0.3913, 0.7611], ["O", 0.0289, 0.0535, 0.6371], ["O", 0.0434, 0.0152, 0.8627], ["O", 0.8066, 0.2224, 0.6377], ["O", 0.5946, 0.2921, 0.7357], ["O", 0.5177, 0.4852, 0.9625], ["Be", 0.2784, 0.6012, 0.7588], ["O", 0.6875, 0.3161, 0.96], ["Be", 0.5779, 0.6587, 0.7318], ["O", 0.4165, 0.4637, 0.6382], ["Ge", 0.941, 0.0949, 0.8604], ["O", 0.5926, 0.1938, 0.6781], ["Ge", 0.9248, 0.328, 0.7905], ["Be", 0.1908, 0.603, 0.894], ["O", 0.6142, 0.6476, 0.7636], ["O", 0.8961, 0.8474, 0.7691], ["Be", 0.3166, 0.3613, 0.903], ["O", 0.8862, 0.2774, 0.932], ["O", 0.1096, 0.2893, 0.9615], ["O", 0.284, 0.4616, 0.6821], ["O", 0.4216, 0.2909, 0.8906], ["Be", 0.3183, 0.5133, 0.7162], ["O", 0.7627, 0.2054, 0.8078], ["O", 0.0773, 0.778, 0.8526], ["O", 0.707, 0.0464, 0.6887], ["O", 0.3737, 0.0334, 0.9118], ["O", 0.7697, 0.6105, 0.8096], ["Be", 0.5012, 0.9732, 0.8489], ["O", 0.307, 0.6574, 0.7241]]}, "definitions": "The barrier for holes is the channel's valence edge less the insulator's, and that for electrons is the insulator's conduction edge less the channel's. By our own rule, the glass's valence edge passes over one filled level for every 20 anions, which in oxides usually puts it 0.2 to 0.7 eV under the highest, and with nitrogen can put it further. Its conduction edge passes over up to as many empty levels that are spread over fewer than ten atoms.", "run_times": ["r²SCAN and HSE06 on the channel's crystal (4 atoms): 11 s on 16 vCPUs (Intel Xeon).", "melt, quench and vibrations of the glass with PET-MAD, 6 runs (125 atoms): 2,132 to 2,856 s each on 4 vCPUs (AMD EPYC).", "r²SCAN relaxation of the glass in the DFT code, 6 runs (125 atoms): 240 to 621 s each on 16 vCPUs (Intel Xeon).", "levels of the glass in the DFT code, once with HSE06 and twice with dielectric-dependent PBE0, 6 runs (125 atoms): 459 to 2,367 s each on 16 vCPUs (Intel Xeon).", "melt and quench of the insulator on the channel with PET-MAD, 10 runs (312 atoms): 1,367 to 1,935 s each on 16 vCPUs (AMD EPYC).", "r²SCAN relaxation of the stack in the DFT code, 10 runs (402 atoms): 409 to 1,261 s each on 16 vCPUs (Intel Xeon)."]}